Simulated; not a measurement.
{"formula": "Sc2Rh5CuB2", "space_group": "P4/mbm", "property": "electron–phonon coupling and superconductivity", "method": {"name": "An attempt at harmonic phonons and their coupling to the electrons by linear response in r²SCAN, without spin–orbit coupling", "program": "dft", "known_error": "In our tests, several metals that have been made had an imaginary phonon in PBEsol, and of the 48 that didn't, three had one in r²SCAN."}, "values": {"electron_phonon_coupling_lambda": null, "superconducting_temperature_K": null}, "structure": {"cell": {"a": 9.216, "c": 3.049}, "sites": [["Sc", "4g", 0.1751, 0.6751, 0], ["Rh", "2c", 0, 0.5, 0.5], ["Rh", "8j", 0.0711, 0.2156, 0.5], ["Cu", "2a", 0, 0, 0], ["B", "4g", 0.373, 0.873, 0]], "relaxed_in": "r²SCAN", "starting_structure": "a calculated one from the Materials Cloud three-dimensional crystals database, as copied in the data set Massive Atomic Diversity"}, "ground_state": {"method": "r²SCAN", "program": "dft", "energy_above_hull_meV_per_atom": 0, "magnetic_order": "none"}, "notes_on_the_results": {"notes": ["No value is given. Its phonons are real at the calculated wavevectors but come out imaginary between them, as they do in a crystal that is nearly unstable, or on a mesh that is too coarse. One such is 1.8i meV, at q = (0.13, 0.13, 0) in the reciprocal axes of the cell that is given, which may be a real instability or the interpolation's fault. There were 2 runs, in which the phonons' mesh, the k-points and the Fermi surface's mesh stood for supercells of the following widths. At 11, 33 and 88 Å, some phonons came out imaginary between the calculated wavevectors. At 13, 39 and 104 Å, the same happened. No larger mesh was tried, by our limits on a calculation's memory and time."]}, "run_times": {"this_property": ["r²SCAN single point (20 atoms, 32 k-points): 15 s on 4 vCPUs (Intel Xeon).", "r²SCAN single point (20 atoms, 352 k-points): 18 s on 16 vCPUs (Intel Xeon).", "r²SCAN relaxation (20 atoms, 144 k-points, 3 steps): 19 s on 16 vCPUs (Intel Xeon).", "r²SCAN DFPT electron–phonon coupling with its ground state, Boltzmann resistivity and Eliashberg equations, completed despite an imaginary phonon (20 atoms, 108 k-points, 4-point q-mesh, 2,048-point fine k- and q-mesh): 76 min on 60 vCPUs (AMD EPYC).", "r²SCAN DFPT electron–phonon coupling with its ground state, Boltzmann resistivity and Eliashberg equations, stopped early after an imaginary phonon (20 atoms, 162 k-points, 6-point q-mesh): 14 h on 60 vCPUs (AMD EPYC).", "Together these used 912 vCPU-hours."]}}